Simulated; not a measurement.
{"reaction": "[Pb(C₃H₂O₄)(H₂O)₃] + 2 H₂O ⇌ [Pb(C₃H₂O₄)(OH)(H₂O)₄]⁻ + H⁺", "what": "Loss of a proton from Pb(II) with 1 × malonate, at a net charge of 0", "ligand": {"name": "malonate", "as_a_neutral_molecule": "C₃H₄O₄", "SMILES_without_its_movable_protons,_and_with_its_donors_numbered": "[O-:1]C(=[O:2])CC([O-:3])=[O:4]"}, "about": "An equilibrium in water at 25 °C and infinite dilution, of the sort that decides what wet etches, cleans and polishes dissolve and keep in solution. A complex here has one central atom, and is given in its lowest form found, with whatever number of bound waters that has. Ions and ligands are crossed to fill series, so many of these species would really precipitate, polymerise or react further, or form too slowly to be seen, and none of that is considered.", "series": ["Loss of a proton from M(II) with 1 × malonate, at a net charge of 0", "Loss of a proton from Pb(II) with 1 × L, at a net charge of 0", "Loss of a proton from Pb(II) with n × malonate, at a net charge of +2 − 2n", "Loss of a proton from Pb(II) with 1 × malonate, at a net charge of q"], "method": {"solvent": "There are two models of the water, both inside a continuum. The fuller one gives each solute 12 explicit outer waters, beyond any that are bound to its centre. The other has no outer waters. The continuum has no hydrogen bonds, and hydrates small or highly charged ions too weakly, so without outer waters a reaction that neutralises charge is often too favourable by many powers of ten.", "structures": "The learned potential OrbMol-v2, with a cheap continuum and corrections from DFT, searched the number of bound waters, the donors, the protons' places, the shape and the conformation. The lowest forms were then relaxed in B3LYP-D4 by PySCF, in C-PCM water with SMD's radii, with def2-SVP on H to F, def2-TZVP on heavier atoms (less the main groups' f functions), and diffuse functions on N, chalcogens and halogens. They were ranked by their free energy in ωB97M-V, the main method, less 8 kJ/mol for each bound water, which is our estimate of its gain from outer waters. The lowest was given outer waters, as were any close second and any likely form with one or two more bound waters, which may last only among outer ones. The lowest of those was then taken, by that method and the potential's vibrations, or by DFT's own where those were in doubt. It's used in every method. The model with no outer waters uses the form from which that cluster was begun, which needn't be its own lowest. Except under its clusters, a species is described below as it is with no outer waters.", "outer_waters": "The learned potential searched about 250 arrangements of the outer waters on that form, and B3LYP-D4 relaxed the whole of the likeliest cluster in which the solute keeps its protons and ligands. Its vibrations are from one-sided differences of DFT's forces, less the potential's estimate of their anharmonic error. A solute X has the chemical potential of X(H₂O)₁₂, less that of (H₂O)₁₂ at a twelfth of the liquid's concentration. One minimum so stands for the liquid's many arrangements. Bound waters may come off as it relaxes, which leaves more than 12 outer ones, and those further ones are subtracted at water's own chemical potential. The solute's conformation isn't searched again among the waters, so it may keep an inner hydrogen bond that they would really open. A free ligand, or an ion with only water's ligands, usually has the mean of two or three independent searches. Any CCSD(T) value with outer waters is ωB97M-V's, plus what CCSD(T) changes in the reaction without them, in which each proton is for this counted as H₃O⁺ less H₂O. There is none if a species has another form among the waters.", "free_energies": "All methods share the terms for nuclear motion: a rigid rotor with B3LYP-D4's unscaled harmonic vibrations, from differences of its forces, with Grimme's free-rotor entropy for modes under about 100 cm⁻¹. Small imaginary wavenumbers, which waters' nearly free turns often give, count as real. The terms include the spin's multiplicity and the symmetry number, which for a complex and its clusters is that of its donors on the nearest ideal polyhedron, halved if it's chiral and its ligand isn't. A linear complex has the whole molecule's, if that is larger. Other forms, conformers and orbital degeneracy aren't counted. Solutes are at 1 mol/L, and water is the pure liquid.", "energies": "Final energies are single points by PySCF, in the def2-TZVPD basis with density fitting, in SMD's continuum of water at 25 °C, with SMD18's radii for Br and I and at least 2 Å for each metal. Elements past Kr have def2's scalar-relativistic core potentials, and there is no other relativity, no spin–orbit coupling and no counterpoise correction. The second continuum is C-PCM, with 1.2 times the van der Waals radii (1.32 Å for H, and at least 2.4 Å for metals) and no surface tensions. The values in a vacuum are on the same structures. There most ions with two or more negative charges don't bind their last electrons, which only the basis holds in. CCSD(T) is a composite estimate of its basis limit in a vacuum, with ωB97M-V's solvation energy added: Hartree–Fock in quadruple zeta, MP2's correlation extrapolated from triple and quadruple zeta (both by PySCF), and Psi4's DLPNO-CCSD(T) less its local MP2 in triple zeta, with its normal cut-offs, but for a tight one on pairs and looser ones on triples. The bases are jun-cc-pV(n+d)Z for H, B to F and Al to Cl, cc-pwCVnZ for the d block, and aug-cc-pwCVnZ less its highest diffuse shell for the heavier p block, with core potentials from Cu on. The d block's outer cores and the heavier p block's d shells are correlated, and other cores are frozen. On 14 small reactions of ours, the local approximation was 0.014 eV (0.6% of their mean size) from canonical CCSD(T) on average, and at most 0.04 eV (3%), and bound every complex a little too weakly.", "water": "With outer waters, a water molecule's chemical potential is the step from (H₂O)₁₂ to (H₂O)₁₃, by the means of about 16 searches of each. Without them, it's that of one molecule in the continuum, at 55.34 mol/L.", "protons": "With outer waters, the proton's chemical potential is calculated, as the step from (H₂O)₁₂ to H⁺(H₂O)₁₂. Without them it isn't calculated: its hydration free energy is −1112.5 kJ/mol, which Tissandier and colleagues derived from measurements (as given by Kelly, Cramer and Truhlar, J. Phys. Chem. B 111, 408).", "properties": "Charges, spins and Wiberg's bond orders are of ωB97M-V's orbitals in SMD, in intrinsic atomic orbitals that are built on the free atoms' Hartree–Fock orbitals. The frontier levels are that calculation's too, where the lowest empty one is often a diffuse state, and the dipole is about the centre of mass.", "tests": "Of 464 species that were searched again with twice the starts, 13 came out over 14 kJ/mol lower with outer waters, which is 2.5 powers of ten in a constant, and 13 as much higher. The largest fall was 25 kJ/mol. Of 925 searches of outer waters on ions that had several, 1 ended over 25 kJ/mol above their middle one, or the lower of two. Such a stray is left out, but wouldn't be noticed in a complex with a ligand, which nearly always has only one. In 189 reactions with no outer waters, ωB97M-V/def2-QZVPPD was 2.9 kJ/mol from the main method on average (4.2% of their free energies' mean size). In 189 reactions with no outer waters, ωB97M-V by Psi4 was 0.9 kJ/mol from the main method on average (1.3% of their free energies' mean size).", "runs": "The runs below include those on rival forms, whose warnings needn't apply to the forms that are used."}, "results": [{"model": "with 12 outer waters", "equation": "[Pb(C₃H₂O₄)(H₂O)₃] + 2 H₂O ⇌ [Pb(C₃H₂O₄)(OH)(H₂O)₄]⁻ + H⁺", "known_error": "Against 183 pKa values of complexes and oxoacids that were measured, or follow from measured constants, ωB97M-V's values with 12 outer waters were 1.6 powers of ten off on average (26% of their mean size), with a mean error of −0.3. The other methods' average misses were: PBE0-D3(BJ) 2.2, r²SCAN-D4 2.6, CCSD(T) 2.1 (on 81). Between like-charged cases that differ only in the ion or the ligand, the 1548 changes were off by 55% of their measured mean size, and 90% of the 1221 of a power of ten or more had the right sign. Within one oxidation state, the 563 changes were off by 80% of their measured mean size, and 85% of the 362 of a power of ten or more had the right sign. The check of ωB97M-V, whose marks were 2 powers of ten, 50% and 85%, was missed. For the 50 with this case's charges, the mean error was −1.0, with a standard deviation of 2.2. For the 4 with this ion, the mean error was −1.1. Too few have this ligand to give an error for those.", "scatter": "Independent searches of one solute's outer waters scatter by about 6 kJ/mol, which here is a standard deviation of about 1.4 in the value.", "pKa": {"ωB97M-V": 9.8, "PBE0-D3(BJ)": 10.2, "r²SCAN-D4": 7.8}, "agreement": "The 3 methods agree in sign, and span 2.4, or 24% of ωB97M-V's value. They share the structures and the model of the water, whose errors aren't in that spread."}, {"model": "with no outer waters", "equation": "[Pb(C₃H₂O₄)(H₂O)₃] ⇌ [Pb(C₃H₂O₄)(OH)(H₂O)₂]⁻ + H⁺", "known_error": "Against 184 pKa values of complexes and oxoacids that were measured, or follow from measured constants, ωB97M-V's values with no outer waters were 3.7 powers of ten off on average (61% of their mean size), with a mean error of −1.6. The other methods' average misses were: PBE0-D3(BJ) 3.7, r²SCAN-D4 3.6, LC-ωPBE-D3(BJ) 3.8, CCSD(T) 4.3 (on 98). Between like-charged cases that differ only in the ion or the ligand, the 1583 changes were off by 91% of their measured mean size, and 87% of the 1256 of a power of ten or more had the right sign. Within one oxidation state, the 564 changes were off by 118% of their measured mean size, and 85% of the 363 of a power of ten or more had the right sign. The check of ωB97M-V, whose marks were 2 powers of ten, 50% and 85%, was missed. For the 51 with this case's charges, the mean error was −1.4, with a standard deviation of 3.9. For the 4 with this ion, the mean error was −1.7. Too few have this ligand to give an error for those.", "pKa": {"ωB97M-V": 10.2, "PBE0-D3(BJ)": 13.0, "r²SCAN-D4": 11.2, "LC-ωPBE-D3(BJ)": 13.0, "CCSD(T)": 11.4}, "agreement": "The 5 methods agree in sign, and span 2.8, or 27% of ωB97M-V's value. They share the structures and the model of the water, whose errors aren't in that spread.", "in_another_continuum": {"ωB97M-V in C-PCM": 7.2}}], "free_energy's_parts_kJ_per_mol": {"ωB97M-V energy in a vacuum": 1343.8, "ωB97M-V SMD solvation": -121.5, "the protons' cited hydration": -1112.5, "B3LYP-D4 nuclear motion, with spin and symmetry": -51.7, "total with no outer waters": 58.1, "ωB97M-V change to the model with outer waters": -2.1, "total with 12 outer waters": 56.0}, "species": [{"species": "[Pb(C₃H₂O₄)(H₂O)₃]", "spin": "singlet", "coordination_number": 4, "shape": "distorted seesaw", "bonds_to_the_centre": [{"donor": "carboxyl O of C₃H₂O₄", "B3LYP-D4_lengths_Å": [2.365], "ωB97M-V_bond_orders": [0.36]}, {"donor": "H₂O", "B3LYP-D4_lengths_Å": [2.479, 2.592, 2.598], "ωB97M-V_bond_orders": [0.29, 0.23, 0.22]}], "ωB97M-V_charges_e": {"Pb": 1.37, "C₃H₂O₄": -1.52, "H₂O, on average": 0.05}, "most_positive_proton": {"on": "O", "ωB97M-V_charge_e": 0.417, "B3LYP-D4_bond_length_Å": 0.971}, "ωB97M-V_levels_eV": {"highest filled": -9.754, "lowest empty": 0.634}, "ωB97M-V_dipole_D": 19.67, "ωB97M-V_SMD_solvation_energy_kJ_per_mol": -239.1, "CCSD_T1_diagnostic": 0.0161, "B3LYP-D4_zero_point_energy_kJ_per_mol": 335.2, "symmetry_number": 1, "searched": {"relaxations by the learned potential": 660, "constitutions ranked by DFT": 89, "forms that DFT began to relax": 17}, "other_forms": [{"form": "[Pb(C₃H₂O₄)(H₂O)₂]", "spin": "singlet", "shape": "seesaw", "donors": {"carboxyl O of C₃H₂O₄": 2, "H₂O": 2}, "free_energy_above_it_with_no_outer_waters_kJ_per_mol": {"ωB97M-V": -11.4, "PBE0-D3(BJ)": -9.0, "r²SCAN-D4": -4.5, "LC-ωPBE-D3(BJ)": -16.7}}, {"form": "[Pb(C₃H₂O₄)(H₂O)]", "spin": "singlet", "shape": "trigonal pyramidal", "donors": {"carboxyl O of C₃H₂O₄": 2, "H₂O": 1}, "free_energy_above_it_with_no_outer_waters_kJ_per_mol": {"ωB97M-V": -13.7, "PBE0-D3(BJ)": -12.3, "r²SCAN-D4": -4.5, "LC-ωPBE-D3(BJ)": -21.4}}], "B3LYP-D4_harmonic_wavenumbers_cm⁻¹": "17 69 78 89 94 110 129 164 166 178 201 217 220 247 261 361 372 407 420 456 476 504 582 588 626 696 803 824 923 927 952 970 994 1177 1272 1342 1404 1434 1560 1576 1591 1600 1613 3070 3134 3157 3188 3408 3792 3800 3800", "B3LYP-D4_atoms_Å": "Pb 0.000 0.000 0.000; O 0.275 2.324 0.341; C 1.386 2.955 0.209; O 2.462 2.591 0.736; C 1.358 4.185 -0.676; C 1.333 3.870 -2.186; O 1.247 2.656 -2.570; O 1.388 4.848 -2.961; H 0.451 4.771 -0.461; H 2.229 4.825 -0.478; O 2.046 0.087 1.588; O -1.021 1.159 -2.089; O 1.884 0.269 -1.588; H 1.771 1.197 -1.944; H 2.760 -0.502 1.296; H -0.293 1.773 -2.354; H 2.732 0.267 -1.114; H 2.345 1.013 1.363; H -1.123 0.545 -2.834", "forms_compared_with_outer_waters": {"about": "Each is from its own search, and as DFT left it. Their free energies are by ωB97M-V and the learned potential's vibrations, and are unsure by about 10 kJ/mol. ", "forms": [{"form": "[Pb(C₃H₂O₄)(H₂O)₃]", "spin": "singlet", "shape": "seesaw", "donors": {"carboxyl O of C₃H₂O₄": 1, "H₂O": 3}, "free_energy_kJ_per_mol": 0}, {"form": "[Pb(C₃H₂O₄)(H₂O)₂]", "spin": "singlet", "shape": "seesaw", "donors": {"carboxyl O of C₃H₂O₄": 2, "H₂O": 2}, "free_energy_kJ_per_mol": 15}, {"form": "[Pb(C₃H₂O₄)(H₂O)₄]", "spin": "singlet", "shape": "square pyramidal", "donors": {"carboxyl O of C₃H₂O₄": 1, "H₂O": 4}, "free_energy_kJ_per_mol": 20}]}, "its_clusters_with_outer_waters": [{"hydrogen_bonds_given_to_the_outer_waters": 4, "hydrogen_bonds_taken_from_them": 7, "ωB97M-V_charge_on_them_e": -0.07, "B3LYP-D4_bonds_to_the_centre_Å": {"carboxyl O of C₃H₂O₄": [2.4], "H₂O": [2.432, 2.573, 2.594]}, "ωB97M-V_chemical_potential_less_that_with_no_outer_waters_kJ_per_mol": -18.0}], "the_first_cluster's_B3LYP-D4_atoms_Å": "Pb 0.000 0.000 0.000; O 0.469 2.305 0.479; C 1.518 2.946 0.120; O 2.678 2.477 0.186; C 1.327 4.334 -0.467; C 1.524 4.288 -1.987; O 1.018 3.297 -2.609; O 2.155 5.214 -2.544; H 0.305 4.691 -0.273; H 2.046 5.035 -0.027; O 2.460 -0.183 0.730; O -2.134 0.962 -1.118; O 0.913 0.640 -2.161; H 0.901 1.628 -2.272; H 2.958 -0.776 0.114; H -1.974 1.674 -1.797; H 1.859 0.376 -2.361; H 2.736 0.746 0.536; H -2.479 0.187 -1.627; O -1.377 1.664 -5.344; H -1.172 0.766 -4.972; H -2.012 1.527 -6.062; O -1.714 2.951 -2.895; H -0.768 3.160 -2.733; H -1.714 2.553 -3.794; O -2.840 -1.224 -2.650; H -2.733 -2.055 -2.162; H -2.034 -1.151 -3.218; O -0.616 -0.602 -4.088; H -0.063 -0.158 -3.401; H 0.028 -1.079 -4.668; O 4.027 3.975 -4.122; H 3.306 4.497 -3.695; H 3.568 3.409 -4.762; O -2.167 3.064 0.856; H -1.195 2.957 0.758; H -2.505 2.351 0.284; O 2.847 0.582 -5.504; H 3.526 0.790 -6.163; H 2.259 1.390 -5.445; O 1.283 -1.660 -5.756; H 1.785 -2.405 -5.392; H 1.902 -0.890 -5.717; O 1.226 2.706 -5.264; H 0.314 2.382 -5.433; H 1.207 2.995 -4.318; O 3.415 0.090 -2.872; H 3.327 0.222 -3.846; H 3.891 0.894 -2.531; O 4.552 2.345 -1.898; H 4.374 2.962 -2.646; H 3.895 2.559 -1.201; O 3.764 -1.855 -1.025; H 3.668 -1.266 -1.813; H 3.219 -2.632 -1.218"}, {"species": "[Pb(C₃H₂O₄)(OH)(H₂O)₂]⁻", "spin": "singlet", "coordination_number": 4, "shape": "distorted seesaw", "bonds_to_the_centre": [{"donor": "carboxyl O of C₃H₂O₄", "B3LYP-D4_lengths_Å": [2.428], "ωB97M-V_bond_orders": [0.31]}, {"donor": "OH", "B3LYP-D4_lengths_Å": [2.226], "ωB97M-V_bond_orders": [0.59]}, {"donor": "H₂O", "B3LYP-D4_lengths_Å": [2.636, 2.673], "ωB97M-V_bond_orders": [0.2, 0.19]}], "ωB97M-V_charges_e": {"Pb": 1.24, "C₃H₂O₄": -1.6, "H₂O, on average": 0.02, "OH": -0.68}, "most_positive_proton": {"on": "O", "ωB97M-V_charge_e": 0.409, "B3LYP-D4_bond_length_Å": 0.97}, "ωB97M-V_levels_eV": {"highest filled": -9.527, "lowest empty": 0.823}, "ωB97M-V_dipole_D": 21.94, "ωB97M-V_SMD_solvation_energy_kJ_per_mol": -360.6, "CCSD_T1_diagnostic": 0.0171, "B3LYP-D4_zero_point_energy_kJ_per_mol": 301.5, "symmetry_number": 1, "searched": {"relaxations by the learned potential": 220, "constitutions ranked by DFT": 32, "forms that DFT began to relax": 9}, "other_forms": [{"form": "[Pb(C₃H₂O₄)(OH)]⁻", "spin": "singlet", "shape": "trigonal pyramidal", "donors": {"carboxyl O of C₃H₂O₄": 2, "OH": 1}, "free_energy_above_it_with_no_outer_waters_kJ_per_mol": {"ωB97M-V": -28.9, "PBE0-D3(BJ)": -28.5, "r²SCAN-D4": -21.2, "LC-ωPBE-D3(BJ)": -36.4}}, {"form": "[Pb(C₃H₂O₄)(OH)(H₂O)]⁻", "spin": "singlet", "shape": "trigonal pyramidal", "donors": {"carboxyl O of C₃H₂O₄": 1, "OH": 1, "H₂O": 1}, "free_energy_above_it_with_no_outer_waters_kJ_per_mol": {"ωB97M-V": 0.0, "PBE0-D3(BJ)": -0.8, "r²SCAN-D4": 5.4, "LC-ωPBE-D3(BJ)": -3.3}}], "B3LYP-D4_harmonic_wavenumbers_cm⁻¹": "33 59 75 82 93 109 120 139 150 158 174 205 219 228 366 378 390 407 434 474 483 513 588 656 700 771 828 901 910 939 976 984 1145 1266 1348 1417 1450 1550 1573 1598 1602 3078 3154 3176 3213 3692 3805 3806", "B3LYP-D4_atoms_Å": "Pb 0.000 0.000 0.000; O 0.478 -5.696 0.207; C -0.057 -4.580 0.403; O -0.584 -3.866 -0.506; C -0.087 -4.036 1.848; C 0.503 -2.634 1.901; O -0.304 -1.654 1.750; O 1.745 -2.504 2.041; H -1.138 -4.002 2.170; H 0.478 -4.710 2.502; O 2.327 0.029 1.315; O -2.005 -1.602 -0.604; O 1.138 -1.458 -1.239; H 2.218 -0.893 1.680; H 0.701 -2.322 -1.128; H -2.229 -1.536 -1.545; H 2.264 0.615 2.085; H -1.530 -2.476 -0.508", "forms_compared_with_outer_waters": {"about": "Each is from its own search, and as DFT left it. Their free energies are by ωB97M-V and the learned potential's vibrations, and are unsure by about 10 kJ/mol. ", "forms": [{"form": "[Pb(C₃H₂O₄)(OH)(H₂O)₄]⁻", "spin": "singlet", "shape": "pentagonal pyramidal", "donors": {"carboxyl O of C₃H₂O₄": 1, "H₂O": 4, "OH": 1}, "free_energy_kJ_per_mol": 0}, {"form": "[Pb(C₃H₂O₄)(OH)(H₂O)]⁻", "spin": "singlet", "shape": "seesaw", "donors": {"carboxyl O of C₃H₂O₄": 2, "OH": 1, "H₂O": 1}, "free_energy_kJ_per_mol": 2}, {"form": "[Pb(C₃H₂O₄)(OH)(H₂O)₂]⁻", "spin": "singlet", "shape": "seesaw", "donors": {"carboxyl O of C₃H₂O₄": 1, "H₂O": 2, "OH": 1}, "free_energy_kJ_per_mol": 15}]}, "its_clusters_with_outer_waters": [{"its_form_in_this_cluster": {"form": "[Pb(C₃H₂O₄)(OH)(H₂O)₄]⁻", "spin": "singlet", "shape": "pentagonal pyramidal", "donors": {"carboxyl O of C₃H₂O₄": 1, "H₂O": 4, "OH": 1}}, "hydrogen_bonds_given_to_the_outer_waters": 5, "hydrogen_bonds_taken_from_them": 8, "ωB97M-V_charge_on_them_e": -0.32, "B3LYP-D4_bonds_to_the_centre_Å": {"carboxyl O of C₃H₂O₄": [2.894], "OH": [2.272], "H₂O": [2.635, 2.725, 2.731, 2.753]}, "ωB97M-V_chemical_potential_less_that_with_no_outer_waters_kJ_per_mol": -27.2}], "the_first_cluster's_B3LYP-D4_atoms_Å": "Pb 0.000 0.000 0.000; O -0.205 -5.468 -1.693; C -0.569 -4.604 -0.857; O -1.360 -3.649 -1.131; C -0.046 -4.713 0.585; C 0.547 -3.404 1.107; O -0.247 -2.490 1.453; O 1.810 -3.295 1.146; H -0.914 -4.968 1.213; H 0.691 -5.520 0.649; O 2.420 -0.687 1.049; O -2.421 -1.306 -0.111; O 0.517 -1.501 -1.625; H 2.263 -1.666 1.159; H -0.109 -2.236 -1.500; H -2.980 -1.113 -0.902; H 2.299 -0.276 1.940; H -2.053 -2.206 -0.274; O -1.468 1.243 -1.939; H -1.153 0.715 -2.719; H -1.071 2.119 -2.053; O 1.600 1.579 -1.375; H 1.612 1.424 -2.347; H 2.521 1.376 -1.093; O 4.041 -0.520 -3.178; H 4.155 -0.130 -2.283; H 3.586 -1.387 -3.005; O -2.903 0.048 2.248; H -2.931 0.975 1.967; H -2.782 -0.463 1.412; O 1.978 0.975 -4.093; H 2.779 0.434 -3.847; H 2.300 1.676 -4.679; O 2.609 -2.764 -2.683; H 2.948 -3.381 -1.992; H 1.832 -2.302 -2.257; O -0.419 -0.448 -3.805; H -0.024 -0.882 -2.977; H 0.347 0.036 -4.176; O 1.840 0.531 3.447; H 0.919 0.164 3.513; H 1.725 1.481 3.294; O -0.540 -0.759 3.526; H -0.320 -1.433 2.840; H -1.363 -0.354 3.168; O -3.908 -0.965 -2.411; H -3.339 -1.598 -2.919; H -3.694 -0.093 -2.777; O -2.173 -2.734 -3.607; H -1.503 -2.071 -3.866; H -1.825 -3.140 -2.775; O 4.074 0.589 -0.606; H 3.587 0.048 0.072; H 4.794 1.035 -0.136; O 3.442 -4.508 -0.674; H 3.028 -5.367 -0.921; H 2.848 -4.139 0.025; O 2.083 -6.851 -1.371; H 2.319 -7.164 -2.256; H 1.209 -6.388 -1.486"}], "run_times": ["a search by a learned potential (OrbMol-v2, with a cheap continuum), with single points by B3LYP-D4 in C-PCM water in PySCF (22 atoms): 338 s on 16 vCPUs (AMD EPYC).", "relaxation of the likeliest forms by B3LYP-D4 in C-PCM water, in PySCF, 3 runs (16 to 27 atoms): 141 to 671 s each on 8 vCPUs (AMD EPYC, Intel Xeon).", "a search by a learned potential (OrbMol-v2, with a cheap continuum), with single points and forces by B3LYP-D4 in C-PCM water in PySCF, 3 runs (22 to 28 atoms): 524 to 741 s each on 16 vCPUs (AMD EPYC, Intel Xeon).", "relaxation of the likeliest forms by B3LYP-D4 in C-PCM water, in PySCF (28 atoms): 674 s on 16 vCPUs (AMD EPYC).", "a search by a learned potential (OrbMol-v2, with a cheap continuum), with single points by B3LYP-D4 in C-PCM water in PySCF (3 atoms): 18 s on 8 vCPUs (AMD EPYC).", "relaxation of the likeliest forms by B3LYP-D4 in C-PCM water, in PySCF (3 atoms): 17 s on 4 vCPUs (AMD EPYC).", "vibrations by B3LYP-D4 in C-PCM water, in PySCF (3 atoms): 5 s on 4 vCPUs (AMD EPYC).", "def2-TZVPD single points in PySCF, in four functionals in SMD water, and in ωB97M-V also in C-PCM and a vacuum, 12 runs (3 to 22 atoms): 11 to 820 s each on 4 vCPUs (AMD EPYC, Intel Xeon).", "def2-TZVPD single points in PySCF, in four functionals in SMD water, and in ωB97M-V also in C-PCM and a vacuum (25 atoms): 705 s on 8 vCPUs (AMD EPYC).", "vibrations by B3LYP-D4 in C-PCM water, in PySCF, 6 runs (12 to 19 atoms): 93 to 477 s each on 16 vCPUs (AMD EPYC, Intel Xeon).", "a search for forms with more bound waters by a learned potential (OrbMol-v2, with a cheap continuum), with single points by B3LYP-D4 in C-PCM water in PySCF, 2 runs (24 to 25 atoms): 121 to 133 s each on 8 vCPUs (AMD EPYC).", "a search of outer waters by a learned potential (OrbMol-v2, with a cheap continuum), 6 runs (48 to 61 atoms): 604 to 1,144 s each on 32 vCPUs (AMD EPYC, Intel Xeon).", "relaxation with outer waters by B3LYP-D4 in C-PCM water, in PySCF, 4 runs (48 to 55 atoms): 817 to 1,180 s each on 16 vCPUs (AMD EPYC, Intel Xeon).", "def2-TZVPD single points in PySCF, in three functionals in SMD water, 5 runs (52 to 61 atoms): 545 to 1,292 s each on 32 vCPUs (AMD EPYC, Intel Xeon).", "relaxation with outer waters by B3LYP-D4 in C-PCM water, in PySCF, 2 runs (60 to 61 atoms): 849 to 1,751 s each on 32 vCPUs (AMD EPYC).", "vibrations with outer waters by B3LYP-D4 in C-PCM water, in PySCF, 5 runs (55 to 60 atoms): 2,299 to 3,768 s each on 32 vCPUs (AMD EPYC, Intel Xeon).", "def2-TZVPD single points in PySCF, in three functionals in SMD water (48 atoms): 1,178 s on 16 vCPUs (Intel Xeon)."]}